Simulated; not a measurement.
{"formula": "MnFe4SiB2", "space_group": "I4/mcm", "property": "surface energy and work function", "of": {"face": "(1 0 1)", "termination": "half a plane of Si, with Fe at 0.27 Å beneath it as cut"}, "method": {"name": "r²SCAN on a slab", "program": "dft", "known_error": "In our r²SCAN tests on four faces of Fe and Ni, work functions were 0.25 to 1.0 eV too low, and Fe's mean surface energy matched measurement; other magnets' are untested."}, "notes": ["The slab was started in the crystal's magnetic order, and no other was tried at the face.", "The surface stress is rough: in our test on one face of a metal, it went from 0.8 to 1.9 N/m with the mesh and the thickness.", "The moments are sizes, for each element's outermost atoms, however deep those lie. Each is within a sphere whose radius is about 0.4 of its atom's shortest bond, so a change in that bond at the face changes the value by that alone.", "The cut leaves half of one plane on each side, and a face that ends in a whole plane can have very different values.", "The cut breaks 30.9 Fe–Fe (2.62 to 2.93 Å), 18.5 Fe–B (2.15 to 2.20 Å), 12.4 Fe–Si (2.36 Å), 12.4 Mn–Fe (2.51 Å), 6.2 Mn–B (2.22 Å) and 3.1 Mn–Si (2.56 Å) bonds per nm², for the two new faces together.", "The slab is bare and stoichiometric. A learned potential (PET-OMat) chose its cut and starting positions, from which r²SCAN relaxed it. A reconstruction may have been missed, and no other thickness was tried.", "The remaining notes are on the crystal's structure and ground state.", "r²SCAN puts the magnetic metals Cr, Fe and Co too low in energy beside many of their compounds, so one that has been made can seem unstable, most of all where that element is among its competing phases.", "r²SCAN can give a metal moments that are too large, or that the real one lacks, and can choose the wrong order."], "structure": {"cell": {"a": 5.557, "c": 10.23}, "sites": [["Mn", "4c", 0, 0, 0], ["Fe", "16l", 0.167, 0.667, 0.1393], ["Si", "4a", 0, 0, 0.25], ["B", "8h", 0.3805, 0.8805, 0]], "relaxed_in": "r²SCAN", "starting_structure": "a calculated one from the Materials Project", "slab": {"atoms": 96, "thickness_A": 14.7, "surface_cell": {"a": 5.56, "b": 11.64, "gamma": 90.0}}}, "values": {"surface_energy_J_per_m2": 2.61, "work_function_eV": 4.4, "tensile_surface_stress_averaged_over_directions_N_per_m": 1.7, "outer_atoms_move_out_from_slab_middle_A": {"Si": 0.08}, "moment_within_spheres_of_topmost_atoms_μB": {"Fe": 2.71, "Mn": 3.23}, "their_moment_within_spheres_in_the_crystal_μB": {"Fe": 2.22, "Mn": 2.59}}, "ground_state": {"method": "r²SCAN", "program": "dft", "energy_above_hull_meV_per_atom": 31, "magnetic_order": "ferromagnetic"}, "notes_on_the_results": {"notes": ["Another cut of this face gives 2.55 J/m², as the mean of its two sides."]}, "run_times": {"this_property": ["The learned potential PET-OMat, first guess at the structure, which DFT may not use (16 atoms): 9 s on 4 vCPUs (Intel Xeon).", "The learned potential PET-OMat, screening and relaxations of candidate slabs, 3 runs (at most 96 atoms): from 56 s (1 face) to 2.1 min (13 faces) on 16 vCPUs, summing to 4.8 min.", "r²SCAN relaxation in a fixed cell, 5 runs (spin-polarised, cell with vacuum): from 91 s (48 atoms, 49 k-points, 5 steps) to 5.2 min (96 atoms, 28 k-points, 6 steps) on 16 vCPUs (AMD EPYC), summing to 16 min.", "r²SCAN single point, 10 runs (spin-polarised): from 63 s (16 atoms, 1,300 k-points) to 7.7 min (96 atoms, 50 k-points, cell with vacuum) on 16 vCPUs (AMD EPYC), summing to 29 min.", "Together these used 13 vCPU-hours.", "These runs were for 5 cuts of its faces together."]}}